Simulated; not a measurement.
{"property": "capture of carriers at a defect's level", "host": "α-Al₂O₃", "formula": "Al2O3", "space_group": "R-3c", "defect": "an interstitial Ir", "symbol": "Ir_i", "level": "(+1/0)", "series": ["Capture at the levels of Ir_i in α-Al₂O₃", "Capture at the (+1/0) level of Ir_i in α-Al₂O₃, alone and with a neighbouring defect", "Capture at the (+1/0) level of interstitials in α-Al₂O₃", "Capture at the (+1/0) level of interstitial Ir, in several hosts"], "method": "Every value is calculated by DFT, and not measured, in our plane-wave PAW DFT code. Each is under its method's name: the screened hybrid HSE06; DD-r²SCAN, which is r²SCAN with a share of 1/ε∞ = 0.322 of unscreened exact exchange; the middle-range hybrid HISS; or plain r²SCAN, whose gap is too narrow. The cell has 190 sites, on r²SCAN's lattice, with one mean-value k-point and smooth cutoffs centred on 510 eV (HSE06 and HISS) and 570 eV (DD-r²SCAN and r²SCAN). Each charge's start came from a search of many sites, shapes and spins in r²SCAN and HSE06. HSE06 relaxed those starts. To find two states that a downhill path joins, one charge's structure is then given the other charge and relaxed. Each method relaxed both states at those spins, and followed each along the line through the minima, with closed shells kept unpolarised. Lower electronic states were searched for at both minima's structures, and not at the other points. The points take a looser SCF tolerance than the default, which moved a test's energy by under 0.2 meV. Where the carrier leaves its orbital on the defect, the difference of the two curves is extended as a straight line. Levels have Kumagai and Oba's correction (Phys. Rev. B 89, 195205), and count from that method's own band edges. The ions beyond the cell are added, as a second vibration that a point charge displaces, to the relaxation energies, Huang–Rhys factors, light, barriers and cross-sections. Cross-sections follow Alkauskas, Yan and Van de Walle (Phys. Rev. B 90, 075202), on each method's anharmonic curves. All take HSE06's electron–phonon coupling with the bands within 26 meV of the edge, uncorrected for the cell's charge, and a point charge's Sommerfeld factor at HSE06's harmonic mean mass. That analysis is by our own code. There is no spin–orbit coupling, dispersion term, vibrational entropy or narrowing of the gap by vibrations.", "lab_check": {"result": "This kind missed most of the marks that were set before it was compared with measurements. Only its levels passed. The figures are HSE06's, mostly for Si, Ge and GaN, and no gate oxide or silicon nitride was checked.", "levels": "Passed in HSE06 and DD-r²SCAN, and missed in the other two. 55 of 57 were found, and missed by 0.13 eV on average (10% of the gap), and by up to 0.67. DD-r²SCAN's missed by 0.13, HISS's by 0.18 and r²SCAN's by 0.28. Differences within a host missed by 0.14 eV, which is 90% of their mean size, though those over 0.2 eV had the right sign in 93% of pairs. The only three in oxides (Ga₂O₃ and ZnO) were all about 0.4 eV too shallow (34 to 71% of their depth). HSE06's gaps of GaN and AlN are 8% too narrow, and the other hybrids' 5 to 16% too wide. Oxides' gaps may be further off.", "relaxation_energies": "Missed. 20 were too large by 0.17 eV on average (53% of the measured mean), as an offset and not a factor, and the other hybrids' were larger still. In GaN about 0.07 eV of that comes from how the measured ones are defined. Changes within a host were good to 28%, and those over 0.1 eV had the right sign in 96% of pairs. Ten phonon energies were 37% too low, largely as they leave out the ions beyond the cell.", "light": "Missed. All 16 energies were too low, by 0.45 eV on average (17%; DD-r²SCAN's missed by 12% and HISS's by 11%) and by up to 1.3 in ZnO, though changes over 0.2 eV within a host all had the right sign. Ten widths in GaN were within 11% on average, but their order was unreliable.", "cross_sections": "Missed badly. 30 of 44 got a value. The 16 that release under three times their relaxation energy were off by a median factor of 10, and by up to 10⁵. The other 14 were off by a median factor of about 6,000, and by up to 10¹⁰ or more, nearly all too low, as were all 7 at attractive centres.", "barriers": "Missed. The cross-sections' own had a value for only 11, which missed by 0.02 eV on average, or as much as their size. Of the 16 classical barriers on the curves, 8 were under 0.1 eV, and the rest were 0.12 to 2.3 eV. So a high barrier or a small cross-section here doesn't show that the real capture is slow."}, "known_error": "A random sample, of 69 levels of 25 defects, was repeated in HSE06 in a cell about twice as large, at one k-point. In gaps over 2 eV the levels moved by 0.3% of the gap on average, the relaxation energies by 1.5% of their mean and the barriers by 5% of theirs. In narrower gaps those were 1.3%, 7% and 27%, the last mostly in a few cases. Cross-sections typically moved under twofold, but at worst by over 10⁵ (in Ge). By the later, fuller set of those repeats, about one in nine distances between the minima, and one in seven Huang–Rhys factors, moved by 10% or more. Searching 26 crossings in all coordinates changed their barriers by about 20% of their mean, and lowered 5 by over 0.1 eV. In a small cell, VASP's HSE06 repeated 172 sums of the two relaxation energies to 0.3% of their mean in the wider gaps, and to 0.5% in the narrower. In one more it ended in another electronic state, and was 55% higher. A barrier that rests on an extended curve is rough. Searching 47 defects again, with three times the random moves, found a state that was over 0.1 eV lower at 5 of their 154 stable charges (3%), all in oxides.", "definitions": "Q is the mass-weighted distance along the straight line from the higher charge's minimum (x = 0) to the lower's (x = 1). A charge's relaxation energy is its energy at the other's structure above its own minimum. Its phonon energy is from the cell's curvature along Q about that minimum, and its Huang–Rhys factor counts the phonons in its relaxation. A barrier on the curves is the least classical energy at which the two states meet, with the carrier at its band's edge. Tunnelling or a crossing off the line can make a real activation energy far lower, and a repulsive centre's field adds to it. Marcus's is (released − λ)²/4λ, for the mean relaxation energy λ, where the two are within twofold. A capture is inverted if it releases more than the final charge's relaxation energy. Light's energies are vertical ones, between the level and that band's edge. They're given where they lie in the gap and both charges keep the carrier on the defect, and don't show that it glows. A width is at half height, for a Gaussian. It takes one vibration along the line for all those in the cell, and so is narrower than they would give wherever soft and stiff ones both take part. A cross-section is for direct capture by many phonons alone, into one final structure, and is the coefficient over √(3kT/m), with the density-of-states mass. It leaves out capture through excited or hydrogen-like states, other vibrations, Auger capture and light, so a real one can be far larger. The carrier is taken to be in its band, though many oxides trap holes by themselves. A host's atom between the sites, with an empty site beside it, has sometimes just swung aside by about 1 Å, with its bonds whole. A small v is a vacancy.", "notes_with_values_in_HSE06_unless_they_name_another_method": ["Some of these results are doubtful; see the notes after them."], "band_gap_eV": {"HSE06": 8.11, "DD-r²SCAN": 10.15, "HISS": 9.45, "r²SCAN": 7.15}, "level_above_valence_band_eV": {"HSE06": 5.5, "DD-r²SCAN": 6.51, "HISS": 6.26, "r²SCAN": 4.61}, "distance_between_the_minima_u½Å": {"HSE06": 4.79, "DD-r²SCAN": 4.89, "HISS": 4.87, "r²SCAN": 4.72}, "longest_move_of_an_atom_Å": {"HSE06": 0.3, "DD-r²SCAN": 0.31, "HISS": 0.3, "r²SCAN": 0.29}, "part_of_each_relaxation_energy_from_ions_beyond_the_cell_eV": 0.39, "states": [{"charge": 1, "net_spin_μB": 0, "structure_in_HSE06": "One Ir lies between the sites, with 6 O at 2.00 to 2.54 Å and 2 Al at 2.20 to 2.36 Å.", "relaxation_energy_eV": {"HSE06": 2.09, "DD-r²SCAN": 2.25, "HISS": 2.26, "r²SCAN": 2.01}, "phonon_energy_meV": {"HSE06": 28, "DD-r²SCAN": 29, "HISS": 29, "r²SCAN": 28}, "Huang_Rhys_factor": {"HSE06": 63.0, "DD-r²SCAN": 67.0, "HISS": 67.0, "r²SCAN": 61.0}}, {"charge": 0, "net_spin_μB": 1, "structure_in_HSE06": "One Ir lies between the sites, with 5 O at 2.01 to 2.48 Å and 4 Al at 2.18 to 2.58 Å. Of the host's other atoms, these have drawn apart: O–Al from 1.86 to 2.48 Å and Al–O from 1.86 to 2.54 Å.", "relaxation_energy_eV": {"HSE06": 2.1, "DD-r²SCAN": 2.23, "HISS": 2.23, "r²SCAN": 2.04}, "phonon_energy_meV": {"HSE06": 25, "DD-r²SCAN": 25, "HISS": 25, "r²SCAN": 25}, "Huang_Rhys_factor": {"HSE06": 73.0, "DD-r²SCAN": 77.0, "HISS": 77.0, "r²SCAN": 70.0}}], "electron_capture": {"reaction": "Ir_i(+1) + e⁻ → Ir_i(0)", "centre": "attractive", "energy_released_eV": {"HSE06": 2.62, "DD-r²SCAN": 3.64, "HISS": 3.18, "r²SCAN": 2.54}, "barrier_rests_on_an_extended_curve_in": "HSE06, DD-r²SCAN and r²SCAN", "barrier_on_the_curves_eV": {"HSE06": 0.04, "r²SCAN": 0.04}, "Marcus's_barrier_eV": {"HSE06": 0.03, "DD-r²SCAN": 0.22, "HISS": 0.1, "r²SCAN": 0.03}, "emitted_light_eV": {"HSE06": 0.51, "DD-r²SCAN": 1.4, "HISS": 0.95, "r²SCAN": 0.5}, "its_width_at_0_K_eV": {"DD-r²SCAN": 0.69, "HISS": 0.69}, "absorbed_light_that_frees_the_carrier_eV": {"HSE06": 4.71, "DD-r²SCAN": 5.88, "HISS": 5.44, "r²SCAN": 4.55}, "doubts_on_the_cross_section": "With the coupling at Ir_i(+1) instead, HSE06 gives 7.7e-17 cm².", "direct_multiphonon_cross_section_at_300_K_cm²": {"HSE06": 9.3e-14, "DD-r²SCAN": 3.1e-16, "HISS": 1e-14, "r²SCAN": 9.3e-14}, "its_range_among_the_hybrids_in_decades": 2.5, "in_HSE06": {"coupling_eV_per_u½Å": 0.033, "coupling_taken_at": "Ir_i(0)", "Sommerfeld_factor_at_300_K": 10.0, "coefficient_at_300_K_cm³_per_s": 1.8e-06, "cross_section_cm²": {"150 K": 1.5e-13, "450 K": 7.1e-14}, "its_activation_energy_near_300_K_eV": -0.02}}, "hole_capture": {"reaction": "Ir_i(0) + h⁺ → Ir_i(+1)", "centre": "neutral", "energy_released_eV": {"HSE06": 5.5, "DD-r²SCAN": 6.51, "HISS": 6.26, "r²SCAN": 4.61}, "barrier_rests_on_an_extended_curve_in": "DD-r²SCAN and HISS", "barrier_on_the_curves_eV": {"DD-r²SCAN": "over 2.5", "HISS": "over 2.5"}, "Marcus's_barrier_eV": {"HSE06": 1.38, "DD-r²SCAN": 2.04, "HISS": 1.8, "r²SCAN": 0.82}, "emitted_light_eV": {"HSE06": 3.41, "DD-r²SCAN": 4.26, "HISS": 4.0, "r²SCAN": 2.6}, "its_width_at_0_K_eV": {"HSE06": 0.65, "DD-r²SCAN": 0.67, "HISS": 0.67, "r²SCAN": 0.64}, "absorbed_light_that_frees_the_carrier_eV": {"HSE06": 7.6, "DD-r²SCAN": 8.74, "HISS": 8.49, "r²SCAN": 6.65}, "direct_multiphonon_cross_section_at_300_K_cm²": {"HSE06": "under 1e-24", "DD-r²SCAN": "under 1e-24", "HISS": "under 1e-24", "r²SCAN": "under 1e-24"}, "in_HSE06": {"coupling_eV_per_u½Å": 0.0071, "coupling_taken_at": "Ir_i(+1)", "Sommerfeld_factor_at_300_K": 1.0}}, "agreement_between_methods": {"the_level_lies": {"in the gap's upper half": "HSE06, DD-r²SCAN, HISS and r²SCAN"}, "the_lower_barrier_on_the_curves_is": {"the electron's": "HSE06, DD-r²SCAN, HISS and r²SCAN"}, "the_electron's_capture_is": {"inverted": "HSE06, DD-r²SCAN, HISS and r²SCAN"}, "the_hole's_capture_is": {"inverted": "HSE06, DD-r²SCAN, HISS and r²SCAN"}, "range_of_λ_among_the_hybrids_as_percent_of_its_mean": 7}, "atoms_in_HSE06": {"orbital_that_takes_the_carrier": "By Löwdin's projections at x = 0.5 and one k-point, which can make like atoms differ, it has 64% on Ir1 (mostly d), 8% on O1 (mostly p), 8% on O2 (mostly p), 7% on O4 (mostly p) and 7% on O3 (mostly p), and 0% on the half of the atoms that is furthest from the defect.", "bonds_and_near_distances_that_change_most_Å_from_+1_to_0": ["O4–Ir1 2.099 → 2.480", "O3–Ir1 2.080 → 2.360", "Al3–O5 2.333 → 2.510", "Al5–O4 2.115 → 1.989", "Al4–O1 1.954 → 1.836", "Al6–O3 2.064 → 1.959"], "columns": "atom | place at x = 0, in Å from the defect's middle | move to x = 1, in Å | moments at x = 0 and 1, in μB | Bader charges likewise", "nearest_atoms": ["Ir1 | 0.00 0.00 0.00 | 0.06 -0.27 -0.12 | 0.00 0.73 | 0.14 -0.42", "O1 | -1.07 -1.39 -0.96 | -0.18 -0.12 -0.03 | 0.00 0.05 | -1.53 -1.55", "O2 | 1.76 0.10 -0.94 | 0.14 0.04 0.00 | 0.00 0.05 | -1.54 -1.57", "O3 | -1.71 0.23 1.16 | -0.07 0.07 0.07 | 0.00 0.06 | -1.58 -1.67", "O4 | 0.84 1.56 1.13 | 0.05 0.08 0.11 | 0.00 0.05 | -1.58 -1.68", "Al1 | -0.22 0.51 -2.13 | -0.02 0.01 0.01 | 0.00 -0.01 | 2.52 2.49", "O5 | 0.92 -1.39 1.62 | 0.04 0.11 0.05 | 0.00 0.00 | -1.66 -1.62", "Al2 | 0.02 0.13 2.35 | -0.03 0.10 -0.10 | 0.00 0.01 | 2.57 2.57", "Al3 | -0.05 -2.66 -0.08 | 0.00 0.00 -0.08 | 0.00 0.00 | 2.58 2.56", "Al4 | -2.48 -1.18 -2.29 | -0.03 0.00 0.00 | 0.00 0.00 | 2.59 2.59", "Al6 | -2.44 1.60 2.52 | -0.01 0.00 0.01 | 0.00 0.01 | 2.59 2.59"]}, "curves_in_HSE06": {"columns": "x | Q in u½Å | the cell's energy in eV above its own minimum, of Ir_i(+1) | of Ir_i(0). Brackets mark a point that the curve leaves out, as one charge's electrons are changing their state there or before it, and a dash one that wasn't obtained.", "points": ["-0.94 | -4.49 | 2.637 | –", "-0.72 | -3.44 | 1.431 | –", "-0.49 | -2.37 | 0.627 | (3.318)", "-0.27 | -1.28 | 0.169 | (2.764)", "0.00 | 0.00 | 0.000 | 1.710", "0.25 | 1.20 | 0.127 | 0.949", "0.75 | 3.59 | 1.008 | 0.104", "1.00 | 4.79 | 1.695 | 0.000", "1.29 | 6.18 | 2.668 | 0.143", "1.59 | 7.63 | 3.877 | 0.610", "1.89 | 9.05 | 5.259 | 1.414", "2.19 | 10.49 | (6.849) | 2.617"]}, "host_crystal": {"primitive_cell_Å": ["-4.7596 0.0000 0.0000", "2.3798 -4.1219 0.0000", "-2.3798 1.3740 4.3321"], "supercell_matrix": [[-2, -3, -1], [0, 2, -1], [3, 0, -1]], "nearest_image_Å": 12.7, "means_over_directions_in_r²SCAN": {"optical_permittivity": 3.1, "static_permittivity": 10.1, "mean_longitudinal_optical_phonon_meV": 108}, "masses_of_one_band_and_valley_in_HSE06": {"electron": {"density_of_states": 0.38, "harmonic_mean": 0.38}, "hole": {"density_of_states": 2.1, "harmonic_mean": 0.9}}}, "notes_on_the_results": {"notes_with_values_in_HSE06_unless_they_name_another_method": ["Ir_i(0) is never the lowest charge (a negative U), by at least 0.17 eV: +1 and -1 are equal at 5.32 eV from the valence band's edge."]}, "run_times": ["HSE06 relaxation and search for lower electronic states in our DFT code, 3 runs (191 atoms): 19 to 22 s each on one H100.", "HSE06 in our DFT code: both charges' relaxations, the points of both curves, and the searches for lower electronic states (191 atoms): 200 s on one H100.", "HSE06 relaxation of the perfect supercell, and band edges in the primitive cell, in our DFT code (190 atoms): 22 s on one H200.", "HSE06 electron–phonon couplings with the band edges in our DFT code (191 atoms): 111 s on one H100.", "DD-r²SCAN in our DFT code: both charges' relaxations, the points of both curves, and the searches for lower electronic states (191 atoms): 300 s on one H100.", "DD-r²SCAN relaxation of the perfect supercell, and band edges in the primitive cell, in our DFT code (190 atoms): 15 s on one H100.", "HISS in our DFT code: both charges' relaxations, the points of both curves, and the searches for lower electronic states (191 atoms): 226 s on one H100.", "HISS relaxation of the perfect supercell, and band edges in the primitive cell, in our DFT code (190 atoms): 28 s on one H200.", "r²SCAN in our DFT code: both charges' relaxations, the points of both curves, and the searches for lower electronic states (191 atoms): 1,035 s on 32 vCPUs (AMD EPYC 9755).", "r²SCAN relaxation of the perfect supercell, and band edges in the primitive cell, in our DFT code (190 atoms): 20 s on 32 vCPUs (Intel Xeon)."]}